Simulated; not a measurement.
{"formula": "BiCuSF2", "space_group": "Cmcm", "property": "Seebeck coefficient against doping and temperature", "of": {"carriers": "holes"}, "method": {"name": "Boltzmann equation at a constant relaxation time, on r²SCAN's bands with spin–orbit coupling", "program": "The DFT code and BoltzTraP2 26.3.1", "known_error": "In our only tests with gaps over 1 eV in r²SCAN, on three oxides and TiCoSb, whose gaps reach 2.2 eV, it fell short of all 14 measured coefficients, typically by a third."}, "notes": ["BoltzTraP2 interpolated the bands from 155 k-points that symmetry leaves distinct, and misses further points near the edges by about 1 meV.", "Each mass is that of one parabolic band with as many holes and the same conductivity or Seebeck coefficient.", "The values without an axis are for grains of all orientations side by side.", "While one sign of carrier conducts, the coefficient depends on how the relaxation time changes with energy, and not on its length. The second set of values has scattering in proportion to the density of states, which in doped crystals missed measurements by more, nearly always falling short, and sometimes had the wrong sign.", "Doping only moves the Fermi level in the static crystal's bands, which is crude at 10²¹ per cm³. Phonon drag and polarons are left out, and whether the crystal can be so doped or so heated isn't calculated.", "The remaining notes are on the crystal's structure and ground state.", "r²SCAN puts Cu's and Ag's filled d levels too high, so such a compound's gap is typically 1 to 2 eV too narrow, and can close.", "With spin–orbit coupling a gap in r²SCAN is usually too narrow, so it needn't be nearer the real one than the gap without."], "caution": "Some of these results are doubtful; see the notes after them.", "structure": {"cell": {"a": 3.864, "b": 12.629, "c": 7.251}, "sites": [["Bi", "4c", 0, 0.2607, 0.25], ["Cu", "4a", 0, 0, 0], ["S", "4c", 0, 0.913, 0.25], ["F", "8f", 0, 0.3142, 0.5604]], "relaxed_in": "r²SCAN", "starting_structure": "a calculated one from the Open Quantum Materials Database"}, "values": {"net_doping_per_cm3": [1e+18, 1e+19, 1e+20, 1e+21], "seebeck_coefficient_microvolt_per_K": {"300 K": [575, 381, 216, 101], "600 K": [732, 535, 342, 171], "900 K": [794, 596, 399, 211]}, "seebeck_coefficient_with_scattering_by_density_of_states_microvolt_per_K": {"300 K": [452, 257, 80, 14], "600 K": [594, 396, 205, 61], "900 K": [672, 479, 284, 112]}, "seebeck_coefficient_by_axis_microvolt_per_K": {"a": {"300 K": [561, 367, 200, 79], "600 K": [697, 499, 305, 130], "900 K": [752, 554, 357, 166]}, "b": {"300 K": [538, 344, 179, 116], "600 K": [746, 549, 360, 216], "900 K": [834, 639, 443, 260]}, "c": {"300 K": [612, 418, 252, 124], "600 K": [770, 572, 377, 199], "900 K": [820, 622, 425, 231]}}, "conductivity_over_relaxation_time_1e18_per_ohm_m_s": {"300 K": [0.022, 0.21, 1.8, 12], "600 K": [0.012, 0.12, 1.2, 9.9], "900 K": [0.0092, 0.092, 0.91, 8.2]}, "conductivity_over_relaxation_time_by_axis_1e18_per_ohm_m_s": {"a": {"300 K": [0.038, 0.37, 3.1, 17], "600 K": [0.018, 0.18, 1.7, 12], "900 K": [0.011, 0.11, 1.1, 8.9]}, "b": {"300 K": [0.0061, 0.059, 0.45, 2.1], "600 K": [0.003, 0.03, 0.29, 2.4], "900 K": [0.0026, 0.026, 0.26, 2.5]}, "c": {"300 K": [0.02, 0.2, 1.9, 16], "600 K": [0.016, 0.16, 1.6, 15], "900 K": [0.014, 0.14, 1.4, 13]}}, "undoped_seebeck_coefficient_microvolt_per_K": {"900 K": -602}, "undoped_seebeck_coefficient_with_scattering_by_density_of_states_microvolt_per_K": {"900 K": -867}, "undoped_seebeck_coefficient_by_axis_microvolt_per_K": {"a": {"900 K": -622}, "b": {"900 K": -905}, "c": {"900 K": 160}}, "undoped_conductivity_over_relaxation_time_1e18_per_ohm_m_s": {"900 K": 0.00047}, "undoped_conductivity_over_relaxation_time_by_axis_1e18_per_ohm_m_s": {"a": {"900 K": 0.00057}, "b": {"900 K": 0.00058}, "c": {"900 K": 0.00025}}, "undoped_carriers_of_each_sign_per_cm3": {"900 K": 9200000000000000.0}, "fermi_level_below_the_valence_band_top_eV": {"300 K": [-0.1, -0.04, 0.03, 0.12], "600 K": [-0.29, -0.17, -0.05, 0.09], "900 K": [-0.52, -0.34, -0.16, 0.04]}, "conductivity_mass_in_electron_masses": {"300 K": [1.3, 1.3, 1.6, 2.4], "600 K": [2.3, 2.3, 2.4, 2.8], "900 K": [3.1, 3.1, 3.1, 3.4]}, "seebeck_mass_in_electron_masses": {"300 K": [1.9, 1.9, 2.4, 3.7], "600 K": [3.2, 3.2, 3.3, 3.7], "900 K": [3.4, 3.4, 3.5, 3.5]}, "highest_power_factor_over_relaxation_time_1e10_W_per_m_K2_s": {"300 K": 12, "600 K": 29, "900 K": 36}, "doping_at_that_power_factor_per_cm3": {"300 K": 6e+20, "600 K": 1e+21, "900 K": 1e+21}, "seebeck_coefficient_at_that_power_factor_microvolt_per_K": {"300 K": 123, "600 K": 171, "900 K": 211}, "gap_of_these_bands_eV": 1.59}, "ground_state": {"method": "r²SCAN", "program": "dft", "energy_above_hull_meV_per_atom": 72, "magnetic_order": "none"}, "notes_on_the_results": {"notes": ["The bands have a gap of 1.59 eV, against a gap of 1.91 eV without spin–orbit coupling.", "Within 0.3 eV of their top, the valence bands have maxima at Γ (one valley), at the zone-boundary point k = (0.5, 0.5, 0) (one valley, 0.07 eV lower) and at the zone-boundary point k = (0.5, 0.5, 0) (2 valleys, 0.24 eV lower). Here k is in the reciprocal axes of the conventional cell. Valleys with a barrier of under 15 meV between them count as one.", "The undoped values hang on the gap, and the coefficient above all on the assumption that electrons and holes have the same relaxation time. At 900 K they hold only for a perfect crystal, since a real one's defects can outnumber so few carriers. At 900 K the coefficient can be tens of μV/K off, since the sums count no state over 18 kT from the Fermi level. At 300 and 600 K the gap is too wide for the sums to give them.", "The highest power factor is sought among the dopings of 10¹⁷ to 10²¹ per cm³ that give the coefficient the carriers' own sign, and leave the Fermi level within 0.5 eV of the gap. At 600 and 900 K it is still rising at one of those limits."]}, "run_times": {"this_property": ["r²SCAN+SOC single point with band energies, 3 runs (10 atoms, 48 k-points): from 7 s (bands at 44 k-points) to 18 s (bands at 95 k-points) on 16 vCPUs (AMD EPYC), summing to 33 s.", "BoltzTraP2, band interpolation and Boltzmann transport (10 atoms, 12 bands, 155 irreducible k-points): 7 s on 4 vCPUs (AMD EPYC).", "BoltzTraP2, band interpolation and search for valleys (10 atoms, 12 bands, 155 irreducible k-points): 4 s on 4 vCPUs (AMD EPYC).", "Together these used 9.5 vCPU-minutes."]}}